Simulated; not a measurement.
{"material": "amorphous Dy₀.₆Si₀.₄O₁.₂₄N₀.₃₁ on GaN", "family": "amorphous insulators on GaN and silicon carbide", "design": {"channel": "GaN", "host": "Dy", "guest": "Si", "share": 0.4, "nitrogen": 0.2}, "what": "one periodic stack of amorphous Dy₀.₆Si₀.₄O₁.₂₄N₀.₃₁ and GaN(0001), with two interfaces", "formula": "Dy27Ga120H18N135O63Si18", "method": "Quenched from the melt with the learned potential PET-MAD, and partly relaxed in r²SCAN (our DFT code) with the channel's inner planes held. The barriers use this stack's line-up, HSE06 edges for the channel, and dielectric-dependent PBE0 edges for the vibrating glass. The channel is two mirrored halves, whose backs are capped with hydrogen and face each other across a gap.", "check_against_measurements": {"summary": "Barriers for holes were compared with 18 photoemission values from three groups, mostly of simple oxides on GaN. A change of insulator within one group's values was 0.63 eV off, against 1.03 eV for predicting no change, but among the metal oxides alone it was hardly better than predicting no change. Barriers for electrons failed the same check (1.6 eV off, no better than no change), and oxynitrides, the interface's own dipole and the other properties are unchecked.", "properties": {"barrier for holes": {"bar": "missed, with an error in a change of 0.63 eV, where 0.5 was allowed and predicting no change gives 1.03", "least_change_taken_as_resolved": "0.65 eV"}}, "failed": {"barrier for electrons": "an error in a change of 1.63 eV, against a bar of 0.50 and 1.60 for predicting no change"}}, "known_limit": "Against 12 measured cases on GaN and SiC, ten of this method's conduction edges were within about 0.8 eV, as often high as low. MgO's was about 3 eV too low, and that of an oxide of Al and Ti 1.5 eV too high. So a change in the barrier for electrons between insulators was no better than predicting none. Where our DFT code holds a lanthanide's 4f shell in the core, it uses pslibrary's PAW files with an added f projector. That projector was set by agreement with VASP, so a repeat in VASP isn't wholly independent.", "caveats": ["The learned potential treated Dy as Y. DFT has Dy with its 4f shell in the core, so the edges leave out any 4f levels.", "By our own rule, a cell is partly crystallised if its cations' strongest Bragg peak is over half a perfect crystal's. Glassy ones have 0.15 to 0.4 of it, and some lie between.", "The hybrid's gaps of these glasses can miss those of real films by about 2 eV either way. Silica's is 9.9 eV against a measured 8.9 (Afanas'ev and Stesmans, 2000), and MgO's barriers on GaN are 2.3 eV for holes and 0.1 for electrons, against a measured 1.2 and 2.8 (Supardan and colleagues, 2019)."], "quench_ps": 13.8, "partly_crystallised": false, "strongest_bragg_peak_of_the_cations": 0.169, "barriers_ev": {"electrons": 1.645, "holes": 0.551}, "r2scan_gap_at_one_k_point_ev": 1.406, "largest_force_left_ev_angstrom": 0.027, "structure_from_learned_potential": {"lattice_angstrom": [[9.567, 5.524, 0.0], [-9.567, 5.524, 0.0], [0.0, 0.0, 46.897]], "sites_fractional": [["Ga", 0.993, 0.5057, 0.6013], ["Ga", 0.1639, 0.8331, 0.591], ["Ga", 0.0036, 0.0093, 0.5989], ["Ga", 0.164, 0.336, 0.5979], ["Ga", 0.3299, 0.6639, 0.5982], ["Ga", 0.3339, 0.1726, 0.5963], ["Ga", 0.4948, 0.4991, 0.5972], ["Ga", 0.6663, 0.837, 0.5987], ["Ga", 0.4991, 0.0005, 0.5986], ["Ga", 0.6663, 0.3402, 0.5992], ["Ga", 0.8299, 0.6695, 0.5986], ["Ga", 0.8304, 0.1735, 0.5995], ["N", 0.1635, 0.6671, 0.5842], ["N", 0.3331, 0.0016, 0.5852], ["N", 0.165, 0.1687, 0.5834], ["N", 0.3302, 0.4992, 0.5826], ["N", 0.4986, 0.8339, 0.585], ["N", 0.499, 0.3356, 0.5835], ["N", 0.6639, 0.6702, 0.5856], ["N", 0.8348, 0.0055, 0.5858], ["N", 0.6628, 0.1691, 0.585], ["N", 0.8319, 0.5067, 0.5835], ["N", 0.9981, 0.8388, 0.5856], ["N", 0.9963, 0.3386, 0.5861], ["Ga", 0.1658, 0.6639, 0.5423], ["Ga", 0.3355, 0.0018, 0.5421], ["Ga", 0.1663, 0.1674, 0.5424], ["Ga", 0.333, 0.4994, 0.5422], ["Ga", 0.4997, 0.8329, 0.5432], ["Ga", 0.5011, 0.3344, 0.5425], ["Ga", 0.666, 0.6668, 0.5432], ["Ga", 0.8336, 0.0013, 0.5434], ["Ga", 0.6667, 0.1678, 0.5433], ["Ga", 0.8334, 0.5004, 0.543], ["Ga", 0.9976, 0.8338, 0.5424], ["Ga", 0.9994, 0.3343, 0.5438], ["N", 0.0, 0.5, 0.5292], ["N", 0.1667, 0.8333, 0.5292], ["N", 0.0, 0.0, 0.5292], ["N", 0.1667, 0.3333, 0.5292], ["N", 0.3333, 0.6667, 0.5292], ["N", 0.3333, 0.1667, 0.5292], ["N", 0.5, 0.5, 0.5292], ["N", 0.6667, 0.8333, 0.5292], ["N", 0.5, 0.0, 0.5292], ["N", 0.6667, 0.3333, 0.5292], ["N", 0.8333, 0.6667, 0.5292], ["N", 0.8333, 0.1667, 0.5292], ["Ga", 0.0, 0.5, 0.4875], ["Ga", 0.1667, 0.8333, 0.4875], ["Ga", 0.0, 0.0, 0.4875], ["Ga", 0.1667, 0.3333, 0.4875], ["Ga", 0.3333, 0.6667, 0.4875], ["Ga", 0.3333, 0.1667, 0.4875], ["Ga", 0.5, 0.5, 0.4875], ["Ga", 0.6667, 0.8333, 0.4875], ["Ga", 0.5, 0.0, 0.4875], ["Ga", 0.6667, 0.3333, 0.4875], ["Ga", 0.8333, 0.6667, 0.4875], ["Ga", 0.8333, 0.1667, 0.4875], ["N", 0.1667, 0.6667, 0.4739], ["N", 0.3333, 1.0, 0.4739], ["N", 0.1667, 0.1667, 0.4739], ["N", 0.3333, 0.5, 0.4739], ["N", 0.5, 0.8333, 0.4739], ["N", 0.5, 0.3333, 0.4739], ["N", 0.6667, 0.6667, 0.4739], ["N", 0.8333, 1.0, 0.4739], ["N", 0.6667, 0.1667, 0.4739], ["N", 0.8333, 0.5, 0.4739], ["N", 0.0, 0.8333, 0.4739], ["N", 1.0, 0.3333, 0.4739], ["Ga", 0.1667, 0.6667, 0.4321], ["Ga", 0.3333, 1.0, 0.4321], ["Ga", 0.1667, 0.1667, 0.4321], ["Ga", 0.3333, 0.5, 0.4321], ["Ga", 0.5, 0.8333, 0.4321], ["Ga", 0.5, 0.3333, 0.4321], ["Ga", 0.6667, 0.6667, 0.4321], ["Ga", 0.8333, 1.0, 0.4321], ["Ga", 0.6667, 0.1667, 0.4321], ["Ga", 0.8333, 0.5, 0.4321], ["Ga", 0.0, 0.8333, 0.4321], ["Ga", 1.0, 0.3333, 0.4321], ["N", 0.0, 0.5, 0.4185], ["N", 0.1667, 0.8333, 0.4185], ["N", 0.0, 0.0, 0.4185], ["N", 0.1667, 0.3333, 0.4185], ["N", 0.3333, 0.6667, 0.4185], ["N", 0.3333, 0.1667, 0.4185], ["N", 0.5, 0.5, 0.4185], ["N", 0.6667, 0.8333, 0.4185], ["N", 0.5, 0.0, 0.4185], ["N", 0.6667, 0.3333, 0.4185], ["N", 0.8333, 0.6667, 0.4185], ["N", 0.8333, 0.1667, 0.4185], ["Ga", 0.0, 0.5, 0.3768], ["Ga", 0.1667, 0.8333, 0.3768], ["Ga", 0.0, 0.0, 0.3768], ["Ga", 0.1667, 0.3333, 0.3768], ["Ga", 0.3333, 0.6667, 0.3768], ["Ga", 0.3333, 0.1667, 0.3768], ["Ga", 0.5, 0.5, 0.3768], ["Ga", 0.6667, 0.8333, 0.3768], ["Ga", 0.5, 0.0, 0.3768], ["Ga", 0.6667, 0.3333, 0.3768], ["Ga", 0.8333, 0.6667, 0.3768], ["Ga", 0.8333, 0.1667, 0.3768], ["N", 0.1667, 0.6667, 0.3631], ["N", 0.3333, 1.0, 0.3631], ["N", 0.1667, 0.1667, 0.3631], ["N", 0.3333, 0.5, 0.3631], ["N", 0.5, 0.8333, 0.3631], ["N", 0.5, 0.3333, 0.3631], ["N", 0.6667, 0.6667, 0.3631], ["N", 0.8333, 1.0, 0.3631], ["N", 0.6667, 0.1667, 0.3631], ["N", 0.8333, 0.5, 0.3631], ["N", 0.0, 0.8333, 0.3631], ["N", 1.0, 0.3333, 0.3631], ["H", 0.3333, 1.0, 0.3414], ["H", 0.1667, 0.1667, 0.3414], ["H", 0.3333, 0.5, 0.3414], ["H", 0.5, 0.8333, 0.3414], ["H", 0.6667, 0.6667, 0.3414], ["H", 0.6667, 0.1667, 0.3414], ["H", 0.8333, 0.5, 0.3414], ["H", 0.0, 0.8333, 0.3414], ["H", 1.0, 0.3333, 0.3414], ["Ga", 0.002, 0.514, 0.9984], ["Ga", 0.1851, 0.8397, 0.0005], ["Ga", 0.0026, 0.9962, 0.998], ["Ga", 0.1679, 0.3314, 0.9984], ["Ga", 0.3218, 0.6522, 0.9955], ["Ga", 0.3379, 0.17, 1.0], ["Ga", 0.5019, 0.4963, 0.0006], ["Ga", 0.6643, 0.8254, 0.9982], ["Ga", 0.507, 0.0036, 0.0034], ["Ga", 0.6719, 0.3311, 0.0028], ["Ga", 0.8313, 0.6634, 0.003], ["Ga", 0.8415, 0.1679, 0.9975], ["N", 0.1716, 0.6682, 0.0142], ["N", 0.3425, 0.0079, 0.0158], ["N", 0.1669, 0.1639, 0.0129], ["N", 0.3348, 0.496, 0.0129], ["N", 0.497, 0.8267, 0.011], ["N", 0.5043, 0.3333, 0.0149], ["N", 0.6647, 0.665, 0.0147], ["N", 0.8328, 0.9948, 0.0115], ["N", 0.6773, 0.1671, 0.0145], ["N", 0.8337, 0.4995, 0.015], ["N", 0.0059, 0.8311, 0.0125], ["N", 0.0036, 0.3405, 0.0114], ["Ga", 0.1677, 0.6666, 0.0551], ["Ga", 0.3339, 0.0012, 0.0564], ["Ga", 0.1668, 0.1665, 0.0547], ["Ga", 0.3331, 0.4998, 0.0546], ["Ga", 0.4988, 0.8305, 0.0542], ["Ga", 0.4999, 0.3332, 0.0559], ["Ga", 0.6658, 0.6665, 0.0559], ["Ga", 0.8331, 0.9992, 0.0542], ["Ga", 0.6689, 0.1669, 0.0559], ["Ga", 0.8343, 0.5, 0.0561], ["Ga", 0.0018, 0.8341, 0.0548], ["Ga", 0.0007, 0.3348, 0.054], ["N", 0.0, 0.5, 0.069], ["N", 0.1667, 0.8333, 0.069], ["N", 0.0, 0.0, 0.069], ["N", 0.1667, 0.3333, 0.069], ["N", 0.3333, 0.6667, 0.069], ["N", 0.3333, 0.1667, 0.069], ["N", 0.5, 0.5, 0.069], ["N", 0.6667, 0.8333, 0.069], ["N", 0.5, 0.0, 0.069], ["N", 0.6667, 0.3333, 0.069], ["N", 0.8333, 0.6667, 0.069], ["N", 0.8333, 0.1667, 0.069], ["Ga", 0.0, 0.5, 0.1108], ["Ga", 0.1667, 0.8333, 0.1108], ["Ga", 0.0, 0.0, 0.1108], ["Ga", 0.1667, 0.3333, 0.1108], ["Ga", 0.3333, 0.6667, 0.1108], ["Ga", 0.3333, 0.1667, 0.1108], ["Ga", 0.5, 0.5, 0.1108], ["Ga", 0.6667, 0.8333, 0.1108], ["Ga", 0.5, 0.0, 0.1108], ["Ga", 0.6667, 0.3333, 0.1108], ["Ga", 0.8333, 0.6667, 0.1108], ["Ga", 0.8333, 0.1667, 0.1108], ["N", 0.1667, 0.6667, 0.1244], ["N", 0.3333, 1.0, 0.1244], ["N", 0.1667, 0.1667, 0.1244], ["N", 0.3333, 0.5, 0.1244], ["N", 0.5, 0.8333, 0.1244], ["N", 0.5, 0.3333, 0.1244], ["N", 0.6667, 0.6667, 0.1244], ["N", 0.8333, 1.0, 0.1244], ["N", 0.6667, 0.1667, 0.1244], ["N", 0.8333, 0.5, 0.1244], ["N", 0.0, 0.8333, 0.1244], ["N", 1.0, 0.3333, 0.1244], ["Ga", 0.1667, 0.6667, 0.1661], ["Ga", 0.3333, 1.0, 0.1661], ["Ga", 0.1667, 0.1667, 0.1661], ["Ga", 0.3333, 0.5, 0.1661], ["Ga", 0.5, 0.8333, 0.1661], ["Ga", 0.5, 0.3333, 0.1661], ["Ga", 0.6667, 0.6667, 0.1661], ["Ga", 0.8333, 1.0, 0.1661], ["Ga", 0.6667, 0.1667, 0.1661], ["Ga", 0.8333, 0.5, 0.1661], ["Ga", 0.0, 0.8333, 0.1661], ["Ga", 1.0, 0.3333, 0.1661], ["N", 0.0, 0.5, 0.1798], ["N", 0.1667, 0.8333, 0.1798], ["N", 0.0, 0.0, 0.1798], ["N", 0.1667, 0.3333, 0.1798], ["N", 0.3333, 0.6667, 0.1798], ["N", 0.3333, 0.1667, 0.1798], ["N", 0.5, 0.5, 0.1798], ["N", 0.6667, 0.8333, 0.1798], ["N", 0.5, 0.0, 0.1798], ["N", 0.6667, 0.3333, 0.1798], ["N", 0.8333, 0.6667, 0.1798], ["N", 0.8333, 0.1667, 0.1798], ["Ga", 0.0, 0.5, 0.2215], ["Ga", 0.1667, 0.8333, 0.2215], ["Ga", 0.0, 0.0, 0.2215], ["Ga", 0.1667, 0.3333, 0.2215], ["Ga", 0.3333, 0.6667, 0.2215], ["Ga", 0.3333, 0.1667, 0.2215], ["Ga", 0.5, 0.5, 0.2215], ["Ga", 0.6667, 0.8333, 0.2215], ["Ga", 0.5, 0.0, 0.2215], ["Ga", 0.6667, 0.3333, 0.2215], ["Ga", 0.8333, 0.6667, 0.2215], ["Ga", 0.8333, 0.1667, 0.2215], ["N", 0.1667, 0.6667, 0.2352], ["N", 0.3333, 1.0, 0.2352], ["N", 0.1667, 0.1667, 0.2352], ["N", 0.3333, 0.5, 0.2352], ["N", 0.5, 0.8333, 0.2352], ["N", 0.5, 0.3333, 0.2352], ["N", 0.6667, 0.6667, 0.2352], ["N", 0.8333, 1.0, 0.2352], ["N", 0.6667, 0.1667, 0.2352], ["N", 0.8333, 0.5, 0.2352], ["N", 0.0, 0.8333, 0.2352], ["N", 1.0, 0.3333, 0.2352], ["H", 0.3333, 1.0, 0.2569], ["H", 0.1667, 0.1667, 0.2569], ["H", 0.3333, 0.5, 0.2569], ["H", 0.5, 0.8333, 0.2569], ["H", 0.6667, 0.6667, 0.2569], ["H", 0.6667, 0.1667, 0.2569], ["H", 0.8333, 0.5, 0.2569], ["H", 0.0, 0.8333, 0.2569], ["H", 1.0, 0.3333, 0.2569], ["N", 0.6739, 0.3774, 0.6376], ["O", 0.0401, 0.4628, 0.704], ["O", 0.4322, 0.6805, 0.9038], ["O", 0.8559, 0.0773, 0.7601], ["O", 0.1713, 0.3147, 0.9592], ["O", 0.174, 0.1223, 0.9007], ["Dy", 0.8614, 0.8794, 0.6721], ["O", 0.6701, 0.3276, 0.9627], ["O", 0.4376, 0.4328, 0.8845], ["O", 0.0035, 0.9813, 0.9585], ["Dy", 0.2237, 0.2753, 0.8688], ["O", 0.5147, 0.0273, 0.9634], ["Dy", 0.3017, 0.824, 0.7658], ["O", 0.3532, 0.2329, 0.7466], ["O", 0.1064, 0.0674, 0.8372], ["Dy", 0.7749, 0.2956, 0.6829], ["Dy", 0.7254, 0.5948, 0.7208], ["O", 0.6924, 0.8796, 0.6391], ["Dy", 0.4484, 0.8237, 0.9378], ["Dy", 0.3136, 0.643, 0.8653], ["Dy", 0.0184, 0.794, 0.9454], ["O", 0.3091, 0.5004, 0.6833], ["O", 0.3901, 0.1317, 0.8498], ["O", 0.6549, 0.0102, 0.6841], ["Si", 0.9461, 0.0271, 0.8463], ["N", 0.9668, 0.5305, 0.6399], ["O", 0.0381, 0.0373, 0.6398], ["N", 0.7577, 0.4973, 0.7626], ["O", 0.0469, 0.7098, 0.7789], ["Dy", 0.649, 0.9109, 0.7284], ["O", 0.1562, 0.3696, 0.9034], ["Si", 0.5356, 0.3336, 0.9498], ["N", 0.1822, 0.3248, 0.6381], ["O", 0.4008, 0.0096, 0.9172], ["O", 0.543, 0.7664, 0.8481], ["O", 0.5568, 0.5518, 0.6893], ["Si", 0.6656, 0.6437, 0.9466], ["O", 0.1853, 0.4383, 0.8436], ["Dy", 0.2485, 0.985, 0.8842], ["Dy", 0.1568, 0.1027, 0.7235], ["N", 0.3841, 0.1862, 0.9593], ["O", 0.0375, 0.897, 0.6962], ["N", 0.233, 0.8789, 0.9613], ["Dy", 0.5073, 0.3467, 0.6687], ["O", 0.4724, 0.7553, 0.7027], ["Si", 0.1875, 0.1803, 0.6498], ["O", 0.9765, 0.6727, 0.7274], ["N", 0.5293, 0.4827, 0.9588], ["O", 0.9415, 0.084, 0.707], ["Dy", 0.2991, 0.2632, 0.7882], ["Dy", 0.6545, 0.81, 0.8884], ["O", 0.9931, 0.5783, 0.9619], ["Dy", 0.5512, 0.2236, 0.7478], ["Si", 0.455, 0.1143, 0.8202], ["Si", 0.0973, 0.4652, 0.7354], ["O", 0.9117, 0.4248, 0.8245], ["O", 0.0499, 0.8089, 0.9011], ["Dy", 0.0692, 0.5011, 0.929], ["O", 0.3544, 0.4857, 0.7877], ["Dy", 0.4368, 0.9805, 0.6931], ["O", 0.7953, 0.2085, 0.7244], ["N", 0.2933, 0.6176, 0.9557], ["Dy", 0.8953, 0.692, 0.8694], ["Si", 0.8161, 0.5302, 0.6505], ["O", 0.3039, 0.957, 0.806], ["Dy", 0.9983, 0.8519, 0.805], ["Si", 0.3935, 0.6004, 0.7629], ["Si", 0.9647, 0.0976, 0.787], ["Si", 0.1021, 0.8132, 0.712], ["Dy", 0.7289, 0.4503, 0.8143], ["N", 0.7826, 0.504, 0.6857], ["O", 0.6947, 0.476, 0.8658], ["O", 0.8054, 0.6743, 0.9636], ["Si", 0.369, 0.0295, 0.9506], ["O", 0.204, 0.7942, 0.6898], ["O", 0.5716, 0.3406, 0.9153], ["N", 0.2448, 0.5958, 0.7507], ["N", 0.5444, 0.2059, 0.6985], ["Si", 0.3195, 0.4874, 0.6473], ["O", 0.7523, 0.8019, 0.7125], ["Dy", 0.3436, 0.4758, 0.9315], ["O", 0.627, 0.7649, 0.9573], ["O", 0.2109, 0.9231, 0.7353], ["Si", 0.932, 0.5816, 0.7588], ["O", 0.9815, 0.4619, 0.7586], ["O", 0.9589, 0.1582, 0.864], ["O", 0.7916, 0.1541, 0.6394], ["O", 0.0965, 0.8056, 0.8406], ["O", 0.4625, 0.4893, 0.6365], ["O", 0.2569, 0.7066, 0.8126], ["O", 0.3223, 0.1734, 0.6355], ["O", 0.3336, 0.8548, 0.8593], ["Si", 0.919, 0.1771, 0.7305], ["O", 0.5113, 0.9844, 0.6387], ["Dy", 0.701, 0.1731, 0.9305], ["O", 0.466, 0.5633, 0.7361], ["Dy", 0.0321, 0.1535, 0.9312], ["N", 0.8604, 0.9864, 0.8128], ["O", 0.6521, 0.9703, 0.9126], ["O", 0.078, 0.3051, 0.7381], ["O", 0.8278, 0.6703, 0.8222], ["N", 0.5006, 0.2517, 0.7978], ["Dy", 0.6168, 0.8944, 0.8132], ["Dy", 0.9723, 0.3676, 0.8666], ["Dy", 0.1464, 0.5982, 0.6684], ["O", 0.101, 0.5797, 0.8846], ["O", 0.0705, 0.2576, 0.7952], ["O", 0.5029, 0.7689, 0.7717], ["O", 0.856, 0.17, 0.9582], ["N", 0.3027, 0.6219, 0.6362], ["N", 0.6866, 0.6323, 0.91], ["Dy", 0.1112, 0.4724, 0.8026], ["O", 0.8766, 0.3288, 0.9079], ["O", 0.4885, 0.9862, 0.7404], ["Si", 0.4521, 0.6, 0.7021], ["O", 0.0725, 0.0488, 0.7728], ["Si", 0.246, 0.8272, 0.8307], ["Si", 0.5959, 0.4679, 0.8926], ["Si", 0.6607, 0.0032, 0.6496], ["O", 0.5648, 0.0555, 0.818], ["O", 0.8642, 0.8822, 0.865], ["O", 0.2385, 0.198, 0.6827], ["O", 0.8297, 0.6837, 0.6389]]}, "structure_after_r2scan": {"lattice_angstrom": [[9.567, 5.524, 0.0], [-9.567, 5.524, 0.0], [0.0, 0.0, 46.897]], "sites_fractional": [["Ga", 0.9932, 0.5057, 0.6015], ["Ga", 0.1637, 0.8324, 0.5916], ["Ga", 0.0031, 0.0084, 0.5993], ["Ga", 0.1639, 0.3347, 0.5983], ["Ga", 0.3298, 0.6629, 0.5988], ["Ga", 0.3335, 0.1715, 0.5967], ["Ga", 0.4943, 0.4984, 0.5975], ["Ga", 0.6662, 0.8361, 0.5989], ["Ga", 0.4993, 0.9996, 0.5988], ["Ga", 0.6664, 0.339, 0.5997], ["Ga", 0.8297, 0.6685, 0.5991], ["Ga", 0.8301, 0.1724, 0.5999], ["N", 0.1639, 0.6667, 0.5843], ["N", 0.3333, 0.001, 0.5854], ["N", 0.1648, 0.1677, 0.5836], ["N", 0.33, 0.4984, 0.5828], ["N", 0.4988, 0.8332, 0.5852], ["N", 0.4989, 0.3351, 0.5839], ["N", 0.6639, 0.6694, 0.5857], ["N", 0.8348, 0.0049, 0.586], ["N", 0.663, 0.1681, 0.5851], ["N", 0.8316, 0.5062, 0.5837], ["N", 0.9977, 0.8381, 0.5858], ["N", 0.9961, 0.3377, 0.5864], ["Ga", 0.166, 0.664, 0.5426], ["Ga", 0.3354, 0.0017, 0.5424], ["Ga", 0.1662, 0.1673, 0.5426], ["Ga", 0.3329, 0.4993, 0.5425], ["Ga", 0.4997, 0.8328, 0.5434], ["Ga", 0.5011, 0.3344, 0.5428], ["Ga", 0.6659, 0.6667, 0.5434], ["Ga", 0.8336, 0.0014, 0.5436], ["Ga", 0.6667, 0.1677, 0.5435], ["Ga", 0.8333, 0.5004, 0.5432], ["Ga", 0.9975, 0.8337, 0.5426], ["Ga", 0.9993, 0.3342, 0.544], ["N", 0.0, 0.5, 0.5292], ["N", 0.1667, 0.8333, 0.5292], ["N", 0.0, 0.0, 0.5292], ["N", 0.1667, 0.3333, 0.5292], ["N", 0.3333, 0.6667, 0.5292], ["N", 0.3333, 0.1667, 0.5292], ["N", 0.5, 0.5, 0.5292], ["N", 0.6667, 0.8333, 0.5292], ["N", 0.5, 0.0, 0.5292], ["N", 0.6667, 0.3333, 0.5292], ["N", 0.8333, 0.6667, 0.5292], ["N", 0.8333, 0.1667, 0.5292], ["Ga", 0.0, 0.5, 0.4875], ["Ga", 0.1667, 0.8333, 0.4875], ["Ga", 0.0, 0.0, 0.4875], ["Ga", 0.1667, 0.3333, 0.4875], ["Ga", 0.3333, 0.6667, 0.4875], ["Ga", 0.3333, 0.1667, 0.4875], ["Ga", 0.5, 0.5, 0.4875], ["Ga", 0.6667, 0.8333, 0.4875], ["Ga", 0.5, 0.0, 0.4875], ["Ga", 0.6667, 0.3333, 0.4875], ["Ga", 0.8333, 0.6667, 0.4875], ["Ga", 0.8333, 0.1667, 0.4875], ["N", 0.1667, 0.6667, 0.4739], ["N", 0.3333, 1.0, 0.4739], ["N", 0.1667, 0.1667, 0.4739], ["N", 0.3333, 0.5, 0.4739], ["N", 0.5, 0.8333, 0.4739], ["N", 0.5, 0.3333, 0.4739], ["N", 0.6667, 0.6667, 0.4739], ["N", 0.8333, 1.0, 0.4739], ["N", 0.6667, 0.1667, 0.4739], ["N", 0.8333, 0.5, 0.4739], ["N", 0.0, 0.8333, 0.4739], ["N", 1.0, 0.3333, 0.4739], ["Ga", 0.1667, 0.6667, 0.4321], ["Ga", 0.3333, 1.0, 0.4321], ["Ga", 0.1667, 0.1667, 0.4321], ["Ga", 0.3333, 0.5, 0.4321], ["Ga", 0.5, 0.8333, 0.4321], ["Ga", 0.5, 0.3333, 0.4321], ["Ga", 0.6667, 0.6667, 0.4321], ["Ga", 0.8333, 1.0, 0.4321], ["Ga", 0.6667, 0.1667, 0.4321], ["Ga", 0.8333, 0.5, 0.4321], ["Ga", 0.0, 0.8333, 0.4321], ["Ga", 1.0, 0.3333, 0.4321], ["N", 0.0, 0.5, 0.4185], ["N", 0.1667, 0.8333, 0.4185], ["N", 0.0, 0.0, 0.4185], ["N", 0.1667, 0.3333, 0.4185], ["N", 0.3333, 0.6667, 0.4185], ["N", 0.3333, 0.1667, 0.4185], ["N", 0.5, 0.5, 0.4185], ["N", 0.6667, 0.8333, 0.4185], ["N", 0.5, 0.0, 0.4185], ["N", 0.6667, 0.3333, 0.4185], ["N", 0.8333, 0.6667, 0.4185], ["N", 0.8333, 0.1667, 0.4185], ["Ga", 0.0, 0.5, 0.3768], ["Ga", 0.1667, 0.8333, 0.3768], ["Ga", 0.0, 0.0, 0.3768], ["Ga", 0.1667, 0.3333, 0.3768], ["Ga", 0.3333, 0.6667, 0.3768], ["Ga", 0.3333, 0.1667, 0.3768], ["Ga", 0.5, 0.5, 0.3768], ["Ga", 0.6667, 0.8333, 0.3768], ["Ga", 0.5, 0.0, 0.3768], ["Ga", 0.6667, 0.3333, 0.3768], ["Ga", 0.8333, 0.6667, 0.3768], ["Ga", 0.8333, 0.1667, 0.3768], ["N", 0.1667, 0.6667, 0.3631], ["N", 0.3333, 1.0, 0.3631], ["N", 0.1667, 0.1667, 0.3631], ["N", 0.3333, 0.5, 0.3631], ["N", 0.5, 0.8333, 0.3631], ["N", 0.5, 0.3333, 0.3631], ["N", 0.6667, 0.6667, 0.3631], ["N", 0.8333, 1.0, 0.3631], ["N", 0.6667, 0.1667, 0.3631], ["N", 0.8333, 0.5, 0.3631], ["N", 0.0, 0.8333, 0.3631], ["N", 1.0, 0.3333, 0.3631], ["H", 0.3333, 1.0, 0.3414], ["H", 0.1667, 0.1667, 0.3414], ["H", 0.3333, 0.5, 0.3414], ["H", 0.5, 0.8333, 0.3414], ["H", 0.6667, 0.6667, 0.3414], ["H", 0.6667, 0.1667, 0.3414], ["H", 0.8333, 0.5, 0.3414], ["H", 0.0, 0.8333, 0.3414], ["H", 1.0, 0.3333, 0.3414], ["Ga", 0.0016, 0.5131, 0.9985], ["Ga", 0.1839, 0.8383, 0.0004], ["Ga", 0.0018, 0.9951, 0.9979], ["Ga", 0.1671, 0.3302, 0.9984], ["Ga", 0.3207, 0.6505, 0.9957], ["Ga", 0.3378, 0.1689, 0.0001], ["Ga", 0.5012, 0.4949, 0.0008], ["Ga", 0.6632, 0.8243, 0.9983], ["Ga", 0.5059, 0.0025, 0.0033], ["Ga", 0.6711, 0.3304, 0.0027], ["Ga", 0.8304, 0.6628, 0.003], ["Ga", 0.8405, 0.167, 0.9977], ["N", 0.1708, 0.6674, 0.0143], ["N", 0.3418, 0.0068, 0.0158], ["N", 0.1665, 0.1629, 0.0128], ["N", 0.3342, 0.4944, 0.0131], ["N", 0.4968, 0.8263, 0.0112], ["N", 0.5039, 0.3323, 0.015], ["N", 0.664, 0.6641, 0.0148], ["N", 0.8324, 0.9941, 0.0116], ["N", 0.6762, 0.1663, 0.0144], ["N", 0.833, 0.4989, 0.0149], ["N", 0.005, 0.83, 0.0126], ["N", 0.0031, 0.3396, 0.0115], ["Ga", 0.1675, 0.6666, 0.0551], ["Ga", 0.3338, 0.0011, 0.0563], ["Ga", 0.1666, 0.1664, 0.0547], ["Ga", 0.333, 0.4995, 0.0546], ["Ga", 0.4987, 0.8305, 0.0542], ["Ga", 0.4999, 0.3331, 0.0559], ["Ga", 0.6657, 0.6665, 0.0559], ["Ga", 0.833, 0.9991, 0.0541], ["Ga", 0.6687, 0.1667, 0.0558], ["Ga", 0.8341, 0.4999, 0.056], ["Ga", 0.0017, 0.8339, 0.0547], ["Ga", 0.0006, 0.3348, 0.054], ["N", 0.0, 0.5, 0.069], ["N", 0.1667, 0.8333, 0.069], ["N", 0.0, 0.0, 0.069], ["N", 0.1667, 0.3333, 0.069], ["N", 0.3333, 0.6667, 0.069], ["N", 0.3333, 0.1667, 0.069], ["N", 0.5, 0.5, 0.069], ["N", 0.6667, 0.8333, 0.069], ["N", 0.5, 0.0, 0.069], ["N", 0.6667, 0.3333, 0.069], ["N", 0.8333, 0.6667, 0.069], ["N", 0.8333, 0.1667, 0.069], ["Ga", 0.0, 0.5, 0.1108], ["Ga", 0.1667, 0.8333, 0.1108], ["Ga", 0.0, 0.0, 0.1108], ["Ga", 0.1667, 0.3333, 0.1108], ["Ga", 0.3333, 0.6667, 0.1108], ["Ga", 0.3333, 0.1667, 0.1108], ["Ga", 0.5, 0.5, 0.1108], ["Ga", 0.6667, 0.8333, 0.1108], ["Ga", 0.5, 0.0, 0.1108], ["Ga", 0.6667, 0.3333, 0.1108], ["Ga", 0.8333, 0.6667, 0.1108], ["Ga", 0.8333, 0.1667, 0.1108], ["N", 0.1667, 0.6667, 0.1244], ["N", 0.3333, 1.0, 0.1244], ["N", 0.1667, 0.1667, 0.1244], ["N", 0.3333, 0.5, 0.1244], ["N", 0.5, 0.8333, 0.1244], ["N", 0.5, 0.3333, 0.1244], ["N", 0.6667, 0.6667, 0.1244], ["N", 0.8333, 1.0, 0.1244], ["N", 0.6667, 0.1667, 0.1244], ["N", 0.8333, 0.5, 0.1244], ["N", 0.0, 0.8333, 0.1244], ["N", 1.0, 0.3333, 0.1244], ["Ga", 0.1667, 0.6667, 0.1661], ["Ga", 0.3333, 1.0, 0.1661], ["Ga", 0.1667, 0.1667, 0.1661], ["Ga", 0.3333, 0.5, 0.1661], ["Ga", 0.5, 0.8333, 0.1661], ["Ga", 0.5, 0.3333, 0.1661], ["Ga", 0.6667, 0.6667, 0.1661], ["Ga", 0.8333, 1.0, 0.1661], ["Ga", 0.6667, 0.1667, 0.1661], ["Ga", 0.8333, 0.5, 0.1661], ["Ga", 0.0, 0.8333, 0.1661], ["Ga", 1.0, 0.3333, 0.1661], ["N", 0.0, 0.5, 0.1798], ["N", 0.1667, 0.8333, 0.1798], ["N", 0.0, 0.0, 0.1798], ["N", 0.1667, 0.3333, 0.1798], ["N", 0.3333, 0.6667, 0.1798], ["N", 0.3333, 0.1667, 0.1798], ["N", 0.5, 0.5, 0.1798], ["N", 0.6667, 0.8333, 0.1798], ["N", 0.5, 0.0, 0.1798], ["N", 0.6667, 0.3333, 0.1798], ["N", 0.8333, 0.6667, 0.1798], ["N", 0.8333, 0.1667, 0.1798], ["Ga", 0.0, 0.5, 0.2215], ["Ga", 0.1667, 0.8333, 0.2215], ["Ga", 0.0, 0.0, 0.2215], ["Ga", 0.1667, 0.3333, 0.2215], ["Ga", 0.3333, 0.6667, 0.2215], ["Ga", 0.3333, 0.1667, 0.2215], ["Ga", 0.5, 0.5, 0.2215], ["Ga", 0.6667, 0.8333, 0.2215], ["Ga", 0.5, 0.0, 0.2215], ["Ga", 0.6667, 0.3333, 0.2215], ["Ga", 0.8333, 0.6667, 0.2215], ["Ga", 0.8333, 0.1667, 0.2215], ["N", 0.1667, 0.6667, 0.2352], ["N", 0.3333, 1.0, 0.2352], ["N", 0.1667, 0.1667, 0.2352], ["N", 0.3333, 0.5, 0.2352], ["N", 0.5, 0.8333, 0.2352], ["N", 0.5, 0.3333, 0.2352], ["N", 0.6667, 0.6667, 0.2352], ["N", 0.8333, 1.0, 0.2352], ["N", 0.6667, 0.1667, 0.2352], ["N", 0.8333, 0.5, 0.2352], ["N", 0.0, 0.8333, 0.2352], ["N", 1.0, 0.3333, 0.2352], ["H", 0.3333, 1.0, 0.2569], ["H", 0.1667, 0.1667, 0.2569], ["H", 0.3333, 0.5, 0.2569], ["H", 0.5, 0.8333, 0.2569], ["H", 0.6667, 0.6667, 0.2569], ["H", 0.6667, 0.1667, 0.2569], ["H", 0.8333, 0.5, 0.2569], ["H", 0.0, 0.8333, 0.2569], ["H", 1.0, 0.3333, 0.2569], ["N", 0.6761, 0.3742, 0.6382], ["O", 0.0367, 0.4521, 0.7042], ["O", 0.4293, 0.6762, 0.904], ["O", 0.8542, 0.0701, 0.7609], ["O", 0.1682, 0.3122, 0.9593], ["O", 0.1726, 0.1186, 0.9016], ["Dy", 0.8593, 0.873, 0.6729], ["O", 0.6679, 0.325, 0.9628], ["O", 0.434, 0.4296, 0.884], ["O", 0.0022, 0.9794, 0.9586], ["Dy", 0.2194, 0.2687, 0.8688], ["O", 0.5117, 0.0239, 0.9634], ["Dy", 0.2993, 0.8175, 0.7661], ["O", 0.3501, 0.2242, 0.7466], ["O", 0.1051, 0.0575, 0.839], ["Dy", 0.7736, 0.2914, 0.6836], ["Dy", 0.722, 0.5856, 0.7212], ["O", 0.6924, 0.8767, 0.6392], ["Dy", 0.444, 0.8198, 0.9375], ["Dy", 0.3133, 0.6369, 0.8649], ["Dy", 0.0158, 0.7907, 0.9449], ["O", 0.3083, 0.4957, 0.6834], ["O", 0.3898, 0.1234, 0.8497], ["O", 0.6541, 0.004, 0.6843], ["Si", 0.9447, 0.02, 0.847], ["N", 0.9704, 0.5338, 0.6401], ["O", 0.0362, 0.0342, 0.6401], ["N", 0.7563, 0.4904, 0.7633], ["O", 0.0471, 0.6985, 0.7795], ["Dy", 0.6498, 0.9063, 0.7287], ["O", 0.1532, 0.3631, 0.9036], ["Si", 0.5334, 0.3311, 0.9497], ["N", 0.1818, 0.3226, 0.6385], ["O", 0.3969, 0.0074, 0.9171], ["O", 0.5426, 0.764, 0.8483], ["O", 0.5546, 0.543, 0.6896], ["Si", 0.6624, 0.6406, 0.9467], ["O", 0.1804, 0.4314, 0.844], ["Dy", 0.2444, 0.9802, 0.8837], ["Dy", 0.1532, 0.0939, 0.724], ["N", 0.383, 0.1836, 0.9597], ["O", 0.0357, 0.8891, 0.6964], ["N", 0.2303, 0.8763, 0.9613], ["Dy", 0.5053, 0.3399, 0.6687], ["O", 0.4734, 0.7494, 0.7032], ["Si", 0.1854, 0.1771, 0.6502], ["O", 0.9753, 0.6656, 0.728], ["N", 0.5273, 0.4799, 0.9593], ["O", 0.9361, 0.0721, 0.7079], ["Dy", 0.2986, 0.2584, 0.7879], ["Dy", 0.6519, 0.8072, 0.8886], ["O", 0.9934, 0.577, 0.962], ["Dy", 0.5473, 0.2154, 0.7481], ["Si", 0.4513, 0.1066, 0.8196], ["Si", 0.0947, 0.4561, 0.7357], ["O", 0.9101, 0.4226, 0.825], ["O", 0.0479, 0.8019, 0.9009], ["Dy", 0.0658, 0.4956, 0.9288], ["O", 0.3544, 0.481, 0.7878], ["Dy", 0.4376, 0.9749, 0.6933], ["O", 0.7916, 0.1978, 0.7248], ["N", 0.2924, 0.6135, 0.9562], ["Dy", 0.8921, 0.6887, 0.8687], ["Si", 0.8175, 0.5283, 0.6509], ["O", 0.2976, 0.9481, 0.806], ["Dy", 0.0022, 0.8471, 0.8048], ["Si", 0.3908, 0.5934, 0.7627], ["Si", 0.9638, 0.0923, 0.7877], ["Si", 0.1002, 0.8063, 0.7126], ["Dy", 0.7271, 0.4461, 0.814], ["N", 0.7851, 0.5011, 0.6861], ["O", 0.6927, 0.4749, 0.8661], ["O", 0.8035, 0.6731, 0.9637], ["Si", 0.3662, 0.0267, 0.9504], ["O", 0.2049, 0.7878, 0.691], ["O", 0.5681, 0.3391, 0.9153], ["N", 0.2411, 0.5878, 0.751], ["N", 0.5442, 0.2015, 0.6986], ["Si", 0.3196, 0.4854, 0.6475], ["O", 0.7508, 0.793, 0.7131], ["Dy", 0.3416, 0.4725, 0.9314], ["O", 0.6243, 0.7622, 0.9576], ["O", 0.2052, 0.9156, 0.7365], ["Si", 0.9304, 0.5733, 0.7591], ["O", 0.9777, 0.4517, 0.7586], ["O", 0.9587, 0.1518, 0.8649], ["O", 0.7917, 0.1518, 0.6399], ["O", 0.0939, 0.7961, 0.8408], ["O", 0.4619, 0.4861, 0.6367], ["O", 0.2581, 0.6998, 0.8132], ["O", 0.3206, 0.1701, 0.6359], ["O", 0.3297, 0.8467, 0.86], ["Si", 0.9163, 0.1685, 0.7311], ["O", 0.5124, 0.9832, 0.639], ["Dy", 0.6984, 0.1698, 0.9304], ["O", 0.462, 0.5541, 0.7361], ["Dy", 0.0292, 0.1507, 0.931], ["N", 0.8609, 0.9812, 0.8138], ["O", 0.6504, 0.9671, 0.9132], ["O", 0.0758, 0.2961, 0.7386], ["O", 0.8271, 0.6683, 0.8219], ["N", 0.4978, 0.2449, 0.7978], ["Dy", 0.6153, 0.8859, 0.8126], ["Dy", 0.971, 0.3621, 0.8666], ["Dy", 0.1452, 0.5922, 0.6693], ["O", 0.102, 0.5728, 0.8851], ["O", 0.0683, 0.2522, 0.7963], ["O", 0.5008, 0.7619, 0.7712], ["O", 0.8531, 0.1687, 0.9585], ["N", 0.304, 0.6213, 0.6369], ["N", 0.6806, 0.6279, 0.9104], ["Dy", 0.1074, 0.4668, 0.8028], ["O", 0.8751, 0.3252, 0.9082], ["O", 0.4851, 0.98, 0.7401], ["Si", 0.4514, 0.5936, 0.7022], ["O", 0.0729, 0.0452, 0.7735], ["Si", 0.2447, 0.8198, 0.831], ["Si", 0.5921, 0.4657, 0.8925], ["Si", 0.6611, 0.0003, 0.6499], ["O", 0.5573, 0.0427, 0.8172], ["O", 0.8619, 0.8766, 0.8662], ["O", 0.2329, 0.1915, 0.6831], ["O", 0.8284, 0.6812, 0.6395]]}, "definitions": "The barrier for holes is the channel's valence edge less the insulator's, and that for electrons is the insulator's conduction edge less the channel's. By our own rule, the glass's valence edge passes over one filled level for every 20 anions, which in oxides usually puts it 0.2 to 0.7 eV under the highest, and with nitrogen can put it further. Its conduction edge passes over up to as many empty levels that are spread over fewer than ten atoms.", "run_times": ["r²SCAN and HSE06 on the channel's crystal in our DFT code (4 atoms): 11 s on 16 vCPUs (Intel Xeon).", "melt, quench and vibrations of the glass with PET-MAD, 6 runs (107 atoms): 843 to 2,946 s each on 4 vCPUs (AMD EPYC, Intel Xeon).", "r²SCAN relaxation of the glass in our DFT code, 6 runs (107 atoms): 117 to 665 s each on 16 vCPUs (AMD EPYC, Intel Xeon).", "levels of the glass in our DFT code, once with HSE06 and twice with dielectric-dependent PBE0, 6 runs (107 atoms): 347 to 951 s each on 16 vCPUs (Intel Xeon).", "melt and quench of the insulator on the channel with PET-MAD, 10 runs (291 atoms): 682 to 3,640 s each on 16 vCPUs (AMD EPYC, Intel Xeon).", "r²SCAN relaxation of the stack in our DFT code, 10 runs (381 atoms): 353 to 1,238 s each on 16 vCPUs (AMD EPYC, Intel Xeon)."]}